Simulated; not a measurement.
{"formula": "C21H44LiN3Si2", "space_group": "P1", "property": "orbital make-up of the electronic states", "method": {"name": "r²SCAN+rVV10, with Löwdin's projections of the states", "program": "our DFT code", "known_error": "In our tests on 61 crystals, our DFT code and VASP agreed within 0.05 eV on a centre and 1 point on a share nine times in ten, but another choice of orbitals often changes a share by 10 to 60% of itself, and typically moves a centre by 0.1 eV, or by 0.3 for an early metal's d and 0.7 for a metal's p."}, "notes": ["Our DFT code projects the states on free atoms' orbitals, made orthogonal by Löwdin's method, and our own script averages over energy, so counts and shares are approximate.", "A shell's centre is the mean energy of the middle 80% of its filled states, over all its element's atoms, and its marks are the means around their 10% and 90% points. Its count includes its share of the bonds, so a formally empty shell has one too.", "What a shell has below the lowest energy that is counted, as in the 2s bands of N, O and F, is left out, so its count can be short.", "Energies are from the valence-band top, and states are counted down to −12 eV. A shell may have gaps between its marks, so its centre is a mean and needn't be a level. Weight in a distant band can pull a mark far out, and the centre too.", "The shares of the highest filled and the lowest empty state are means over any states that are degenerate with them. Those within 0.3 eV can differ, since a flatter band nearby can outweigh that state.", "The remaining notes are on the crystal's structure and ground state.", "In a crystal of molecules, the gap in r²SCAN+rVV10 was typically 35 to 45% narrower than by G₀W₀ in our tests."], "caution": "Some of these results are doubtful; see the notes after them.", "structure": {"cell": {"a": 7.536, "b": 8.944, "c": 10.313, "alpha": 111.68, "beta": 106.43, "gamma": 97.82}, "sites": [["Li", "1a", -0.0009, 0.005, -0.0017], ["Si", "1a", 0.0099, 0.2351, 0.2902], ["Si", "1a", 0.1956, 0.9578, 0.2863], ["C", "1a", 0.0176, 0.787, 0.2864], ["C", "1a", 0.105, 0.3203, 0.8451], ["C", "1a", 0.1517, 0.8293, 0.7887], ["C", "1a", 0.2066, 0.4332, 0.425], ["C", "1a", 0.2563, 0.2974, 0.9652], ["C", "1a", 0.2898, 0.1256, 0.903], ["C", "1a", 0.3424, 0.8434, 0.1833], ["C", "1a", 0.363, 0.0802, 0.488], ["C", "1a", 0.4993, 0.6263, 0.8648], ["C", "1a", 0.598, 0.486, 0.8327], ["C", "1a", 0.6465, 0.7953, 0.9332], ["C", "1a", 0.6629, 0.8413, 0.716], ["C", "1a", 0.708, 0.5011, 0.7331], ["C", "1a", 0.7894, 0.8587, 0.6267], ["C", "1a", 0.8477, 0.6969, 0.5697], ["C", "1a", 0.8499, 0.2923, 0.1476], ["C", "1a", 0.8543, 0.6717, 0.806], ["C", "1a", 0.8629, 0.1954, 0.4011], ["C", "1a", 0.9245, 0.1745, 0.7704], ["C", "1a", 0.9705, 0.0075, 0.7118], ["C", "1a", 0.9711, 0.683, 0.708], ["N", "1a", 0.0924, 0.0739, 0.2073], ["N", "1a", 0.1099, 0.9924, 0.837], ["N", "1a", 0.7657, 0.8129, 0.8454], ["H", "1a", 0.0185, 0.5686, 0.6753], ["H", "1a", 0.0394, 0.0055, 0.6296], ["H", "1a", 0.0709, 0.4389, 0.894], ["H", "1a", 0.0909, 0.7201, 0.3451], ["H", "1a", 0.1502, 0.5388, 0.4728], ["H", "1a", 0.1626, 0.3267, 0.7601], ["H", "1a", 0.2098, 0.3114, 0.0596], ["H", "1a", 0.2325, 0.8192, 0.7128], ["H", "1a", 0.2453, 0.8232, 0.8882], ["H", "1a", 0.2495, 0.7409, 0.0755], ["H", "1a", 0.2985, 0.4687, 0.3699], ["H", "1a", 0.2973, 0.4132, 0.5172], ["H", "1a", 0.2893, 0.1504, 0.557], ["H", "1a", 0.3558, 0.1145, 0.8179], ["H", "1a", 0.3925, 0.3927, 0.0099], ["H", "1a", 0.3887, 0.1067, 0.9926], ["H", "1a", 0.3892, 0.6078, 0.7605], ["H", "1a", 0.4175, -0.0027, 0.5359], ["H", "1a", 0.4298, 0.7876, 0.2469], ["H", "1a", 0.4393, 0.926, 0.1617], ["H", "1a", 0.4266, 0.6255, 0.9425], ["H", "1a", 0.4864, 0.1697, 0.4982], ["H", "1a", 0.4939, 0.3636, 0.7791], ["H", "1a", 0.5321, 0.7392, 0.6384], ["H", "1a", 0.5765, 0.8967, 0.9504], ["H", "1a", 0.6064, 0.4821, 0.6253], ["H", "1a", 0.6158, 0.9542, 0.7591], ["H", "1a", 0.6976, 0.4955, 0.9382], ["H", "1a", 0.7027, 0.8784, 0.5324], ["H", "1a", 0.7208, 0.5901, 0.502], ["H", "1a", 0.7446, 0.8179, 0.0438], ["H", "1a", 0.7387, 0.184, 0.0543], ["H", "1a", 0.7416, 0.0839, 0.3324], ["H", "1a", 0.7838, 0.4047, 0.7093], ["H", "1a", 0.7757, 0.3797, 0.2007], ["H", "1a", 0.8054, 0.3005, 0.4482], ["H", "1a", 0.82, 0.1821, 0.6765], ["H", "1a", 0.8545, 0.1793, 0.8511], ["H", "1a", 0.9301, 0.7004, 0.4985], ["H", "1a", 0.9317, 0.3549, 0.101], ["H", "1a", 0.9193, 0.8374, 0.3402], ["H", "1a", 0.9533, 0.6847, 0.9135], ["H", "1a", 0.9295, 0.6941, 0.1726], ["H", "1a", 0.9512, 0.1751, 0.4942]], "relaxed_in": "r²SCAN+rVV10", "starting_structure": "a measured one from the Crystallography Open Database"}, "values": {"filled_shells": {"Si 3p": {"electrons_per_atom": 1.4, "centre_eV": -3.13, "lower_mark_eV": -5.6, "upper_mark_eV": -2.0}, "C 2p": {"electrons_per_atom": 3.1, "centre_eV": -5.21, "lower_mark_eV": -8.7, "upper_mark_eV": -2.7}, "N 2p": {"electrons_per_atom": 3.9, "centre_eV": -3.54, "lower_mark_eV": -8.9, "upper_mark_eV": -0.3}, "H 1s": {"electrons_per_atom": 0.7, "centre_eV": -5.33, "lower_mark_eV": -9.3, "upper_mark_eV": -3.0}}, "shares_within_0.3_eV_of_the_valence_band_top_percent": {"N 2p": 68, "C 2p": 21, "H 1s": 2, "Si 3p": 1, "the rest": 8}, "shares_within_0.3_eV_of_the_conduction_band_bottom_percent": {"H 1s": 42, "C 2p": 9, "Si 3p": 1, "the rest": 49}, "shares_of_the_highest_filled_state_percent": {"N 2p": 68, "C 2p": 22, "H 1s": 2, "Si 3p": 1, "the rest": 8}, "shares_of_the_lowest_empty_state_percent": {"H 1s": 42, "C 2p": 8, "the rest": 49}}, "ground_state": {"method": "r²SCAN+rVV10", "program": "our DFT code", "energy_above_hull_meV_per_atom": 118, "magnetic_order": "none"}, "notes_on_the_results": {"notes": ["The rest of the states lies in shells that aren't named, such as most elements' outer s, or in no orbital, as between the atoms. At the conduction-band bottom it is so large that the named shells are a poor description. Most metals' empty p shells aren't projected on, so their neighbours' counts and shares take in part of that weight.", "The remaining notes are on the crystal's structure and ground state.", "Its volume ends 5% smaller than in the measured structure from which it began. The calculation leaves out thermal and zero-point expansion."]}, "run_times": {"this_property": ["Our DFT code, r²SCAN+rVV10 single point with density of states (71 atoms, 36 k-points, 392-point k-mesh for the density of states): 5.2 min on 16 vCPUs (AMD EPYC)."]}}